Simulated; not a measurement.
{"formula": "MgHf2O5", "space_group": "Cmcm", "property": "point defect", "of": {"defect": "interstitial Mg"}, "method": {"name": "HSE06 supercell at one k-point, with the atoms held where r²SCAN left them after a search in PBEsol, and corrected for its size", "program": "VASP 6.6.1, with our DFT code for the band gap and the permittivities, and pydefect 0.10.1 for the correction", "known_error": "This sort of defect wasn't checked systematically, but donors' levels deeper than 0.1 eV were 0.3 eV from measured ones on average, and anion vacancies' 0.5 eV."}, "notes": ["Charges from +2 to −4 were calculated, in a supercell of 80 atoms whose images lie 10.3 Å apart. There, at one mean-value k-point, away from Γ, VASP relaxed 17 defect structures with PBEsol, and then, with r²SCAN, the best at each charge that the defect held. A relaxation stops, often at its first step in the second functional, once it is predicted to gain under 4 meV more in the first or 8 meV in the second, and that gain is counted. One that runs out of steps may have up to 50 meV left. The size correction (after Kumagai and Oba) uses a static permittivity of 11.0 to 13.0 by axis.", "VASP then ran HSE06 on six of the defect's structures and on the perfect cell, with the atoms held. Those are the states that were stable in r²SCAN or might become so, and the hybrid hasn't tested any other charge. The valence-band top is the perfect cell's highest level, moved by r²SCAN's step from its k-point to the true top, and the gap of 6.5 eV is HSE06's by our DFT code. These values leave out spin–orbit coupling, which hardly changes the ground state's gap.", "Each charge's spin was chosen at a k-point that splits degenerate levels, and in PBEsol unless another came close there, so a higher one may be the true one. Only its likeliest places were calculated, so a lower one may have been missed. Only the nearest neighbours are listed, so longer bonds may be left out.", "The remaining notes are on the crystal's structure and ground state.", "The gap in r²SCAN is typically 20 to 30% too narrow, by our tests."], "caution": "Some of these results are doubtful; see the notes after them.", "values": {"host_band_gap_eV": 6.45, "stable_charges": [2, 0], "further_charges_may_be_stable": true, "transition_levels": [{"charges": "+2/0", "above_valence_band_eV": 5.43, "below_conduction_band_eV": 1.02}]}, "structure": {"cell": {"a": 3.953, "b": 10.297, "c": 10.407}, "sites": [["Mg", "4c", 0, 0.1854, 0.25], ["Hf", "8f", 0, 0.1369, 0.5684], ["O", "4c", 0, 0.7717, 0.25], ["O", "8f", 0, 0.0491, 0.1136], ["O", "8f", 0, 0.3063, 0.0672]], "relaxed_in": "r²SCAN", "starting_structure": "a guess, made by putting other elements into another crystal's structure, and relaxing or resizing it with learned potentials"}, "ground_state": {"method": "r²SCAN", "program": "our DFT code", "energy_above_hull_meV_per_atom": 42, "magnetic_order": "none"}, "notes_on_the_results": {"notes": ["The study in r²SCAN has these doubts. A charge more negative than 0 would be unusual for this defect, and isn't counted. Whether a charge more negative than 0 is stable isn't known, since that turns on an energy that this method can't give. The hybrid ran only on its structures, so a level beside a charge of −1 isn't settled here either.", "As the Fermi level rises through the gap, the defect's charge seems to go from +2 to 0, then −1, then −2, then −3. (+2/0) lies 5.43 eV above the valence-band top and 1.02 eV below the conduction-band bottom. It takes more than one electron at once, but there the charge +1 lies 0.04 eV higher, so near that a negative U isn't shown. (0/−1) isn't settled, and came out 5.83 eV above the valence-band top and 0.62 eV below the conduction-band bottom. (−1/−2) isn't settled, and came out 6.15 eV above the valence-band top and 0.31 eV below the conduction-band bottom. (−2/−3) isn't settled, and came out 6.33 eV above the valence-band top and 0.13 eV below the conduction-band bottom.", "Counting from the valence-band top, the study from r²SCAN's energies, in the same gap, has (+2/0) at 5.39 eV; (0/−1) at 5.67 eV; (−1/−2) at 5.98 eV; (−2/−3) at 6.24 eV. Not all of that study's levels are settled.", "At a charge of +2, it has 5 O at 2.12 Å. At a charge of 0, it has 5 O at 2.12 to 2.41 Å. At a charge of −1, with one unpaired electron and 74% of the atoms' spin on two Hf, it has 5 O at 2.16 to 2.29 Å. At a charge of −2, with two unpaired electrons and 84% of the atoms' spin on four Hf, it has 5 O at 2.16 to 2.21 Å. At a charge of −3, with one unpaired electron and 71% of the atoms' spin on four Hf, it has 5 O at 2.14 to 2.27 Å.", "That near the conduction-band bottom, and at so high a charge, (−2/−3) may not lie in the gap at all, given the error of the correction for the cell's size. At a charge of −1 or −2 or −3 the defect has more electrons than its kind usually holds. The extra electrons may be trapped on the host's atoms beside it, and no run shows whether they would be lower if trapped far away.", "HSE06 often makes so wide a gap too narrow, by a few tenths of an eV or, in the widest, by over 2 eV, so levels may lie further from one edge or both than is given, and one just inside the true gap may be missed."]}, "run_times": {"this_property": ["Our DFT code, r²SCAN single point (16 atoms, 48 k-points): 11 s on 4 vCPUs (AMD EPYC).", "Our DFT code, HSE06 single point with band energies (16 atoms, 24 k-points, bands at 2 k-points): 48 s on 16 vCPUs (AMD EPYC).", "Our DFT code, r²SCAN single point with band energies (16 atoms, 96 k-points, bands at 4 k-points): 11 s on 4 vCPUs (AMD EPYC).", "Our DFT code, r²SCAN DFPT Γ-point phonons, permittivity and Born charges with their ground state (16 atoms, 48 k-points, further k-points of its own for the field's response): 34 s on 16 vCPUs (AMD EPYC).", "pydefect, finite-size charge corrections, 27 runs: 2 to 4 s each on 4 vCPUs (AMD EPYC), summing to 80 s.", "Its runs, timed or not, include those on the perfect crystal, and the semilocal search for the defect's structures."]}}